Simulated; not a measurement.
{"material": "amorphous Ge₄₂S₃₅Se₂₃", "family": "infrared chalcogenide glasses", "design": {"base": "Ge", "second": "Se", "second_percent": 23, "third": "S", "third_percent": 35, "fourth": null, "fourth_percent": 0}, "nominal_atomic_percent": {"Ge": 42.0, "S": 35.0, "Se": 23.0}, "method": "One cell of this glass, which learned potentials quenched from the melt and DFT then relaxed. One cell's values scatter about the glass's. The melts were cooled under a load, which was chosen to bring six trial glasses near their measured densities. So fast a quench leaves more disorder than a real glass has, and the composition may really crystallise or unmix. VASP then calculated the cells in r²SCAN+rVV10 at one k-point, without spin. A cell counts as relaxed if no force is over 0.15 eV/Å. A learned potential proposes how the ions follow a strain or a field, and directions in which it slides are pinned. That can leave one cell's modulus a fifth too high. The moduli are Voigt's averages, an upper bound. Neighbours are counted within 0.4 Å of the sum of their covalent radii but not across four-membered rings, and their means are over the atoms. The mean bond length averages each kind of bond's median. The formation energy is from the elements' crystals and molecules, whose runs had their own cutoff and k-meshes, with no correction. The electrons' responses are plain r²SCAN's. The spectrum is of independent electrons on a finer mesh, with the empty bands raised by HSE06's shift. Tauc's line is fitted where α is 100,000 to 400,000 per cm. The index is at 1550 nm, from that spectrum alone. The index leaves out the defects' absorption, below the Tauc gap or under 0.25 eV in r²SCAN. A nearly gapless cell's index can be a fifth from the others'.", "check_against_measurements": {"summary": "Against measurements on chalcogenide films and glasses, this method's mean error, and its root-mean-square error in a change, were: density 3% low and 4% (32 cases, and 1 with no value); Young's modulus 14% low and 20% (32 cases); index 7% high and 11% (18 cases); dielectric constant κ 4% high and 24% (8 cases, and 2 with no value); Tauc gap 22% low and 29% (27 cases). Over amorphous materials of all sorts, they were 1% high and 2% for 50 bond lengths, and 1% high and 13% for 53 coordination numbers. Between like materials the Tauc gap did no better than predicting no change. There were too few cases to judge dielectric constant κ. No formation energy or thermal conductivity was compared.", "properties": {"density": {"bar": "met", "least_change_taken_as_resolved": "10%"}, "Young's modulus": {"bar": "missed, with an error in a change of 20%, against a bar of 13% and 44% for predicting no change", "least_change_taken_as_resolved": "22%"}, "refractive index": {"bar": "missed, with an error in a change of 11%, against a bar of 3.5% and 22% for predicting no change", "least_change_taken_as_resolved": "13%"}, "mean bond length": {"bar": "missed, with an error in a change of 2.7% among films, against a bar of 2% and 22% for predicting no change", "least_change_taken_as_resolved": "4%"}, "mean coordination number": {"bar": "missed, with an error in a change of 13% (15% among films), against a bar of 10% and 69% for predicting no change", "least_change_taken_as_resolved": "17%"}}, "failed": {"Tauc gap, between like materials": "an error in a change of 29%, against a bar of 9% and 24% for predicting no change"}}, "atoms_in_the_cell": {"Ge": 42, "S": 35, "Se": 23}, "density_g_per_cm3": 3.902, "youngs_modulus_gpa": 25.993, "mean_coordination": 2.8, "mean_bond_length_angstrom": 2.346, "formation_energy_ev_per_atom": -0.216, "static_dielectric_constant": 14.069, "refractive_index": 2.774, "tauc_gap_ev": 1.289, "bulk_modulus_gpa": 17.383, "shear_modulus_gpa": 10.39, "electronic_dielectric_constant": 8.307, "hse06_gap_between_levels_at_gamma_ev": 1.05, "failures": [], "structure_from_the_learned_potential": {"cubic_cell_side_angstrom": 13.662, "positions_angstrom": {"Ge": [[7.556, 0.207, 12.529], [0.111, 8.336, 12.461], [9.17, 6.842, 9.102], [3.5, 7.296, 12.566], [6.768, 12.213, 7.744], [8.896, 3.934, 11.781], [1.096, 10.846, 10.0], [3.966, 4.683, 9.817], [5.109, 1.19, 6.608], [1.372, 12.624, 2.343], [13.271, 11.188, 6.905], [6.823, 5.899, 11.468], [0.243, 4.863, 11.519], [6.844, 10.497, 13.549], [9.144, 11.747, 4.445], [5.067, 10.08, 4.436], [1.598, 3.93, 4.091], [13.144, 5.734, 0.91], [0.255, 7.352, 4.707], [6.815, 5.195, 1.497], [10.073, 7.295, 5.839], [11.666, 8.492, 4.297], [10.846, 1.614, 10.624], [7.692, 6.364, 5.926], [3.255, 5.826, 3.998], [7.54, 9.152, 2.561], [11.653, 12.137, 2.011], [3.315, 4.896, 13.477], [9.881, 3.916, 4.981], [9.823, 0.618, 0.106], [3.084, 3.228, 6.846], [8.473, 1.072, 6.066], [10.943, 8.589, 1.819], [9.852, 1.241, 2.557], [6.47, 11.245, 10.476], [2.207, 1.694, 2.885], [5.321, 6.879, 5.053], [2.365, 8.86, 7.071], [4.763, 2.908, 12.662], [12.966, 0.14, 9.141], [10.27, 6.709, 12.332], [4.458, 13.425, 0.803]], "S": [[0.908, 0.842, 1.23], [4.667, 6.72, 10.509], [6.63, 12.73, 0.917], [11.434, 0.011, 3.609], [10.388, 2.113, 6.207], [7.487, 9.946, 4.873], [4.384, 1.435, 2.251], [11.197, 13.091, 10.321], [4.608, 8.586, 6.438], [1.336, 6.94, 11.152], [7.719, 4.388, 4.859], [5.402, 12.717, 6.022], [13.519, 10.979, 2.309], [6.042, 13.248, 9.576], [12.889, 13.381, 6.954], [4.361, 2.659, 5.076], [0.977, 3.384, 6.189], [12.93, 10.209, 8.875], [6.208, 6.741, 13.503], [12.532, 2.335, 9.339], [6.982, 2.063, 7.384], [0.68, 7.702, 0.854], [8.747, 2.155, 10.243], [7.42, 5.867, 8.126], [2.207, 7.789, 3.625], [6.828, 10.142, 8.55], [1.152, 4.163, 0.065], [11.038, 5.29, 6.268], [9.854, 10.762, 2.137], [5.495, 3.238, 10.524], [5.425, 8.09, 3.067], [4.108, 5.042, 7.61], [10.195, 8.33, 7.843], [11.601, 12.876, 13.616], [3.467, 1.428, 8.076]], "Se": [[4.251, 4.747, 2.058], [9.022, 12.691, 7.154], [1.917, 3.608, 10.233], [9.01, 7.222, 2.52], [7.784, 0.721, 3.787], [3.959, 0.654, 12.343], [3.259, 11.482, 1.436], [8.464, 11.509, 11.775], [3.0, 9.652, 9.212], [0.956, 6.965, 6.998], [13.296, 5.221, 3.506], [10.453, 3.531, 2.698], [6.883, 2.937, 0.136], [1.816, 13.609, 4.454], [1.413, 13.201, 9.993], [11.441, 10.521, 5.535], [1.605, 10.661, 5.726], [4.879, 10.468, 11.969], [11.567, 8.721, 11.796], [11.05, 2.551, 12.855], [8.322, 7.955, 11.052], [1.024, 10.51, 12.322], [10.684, 5.337, 10.179]]}}, "structure_relaxed_by_dft": {"cubic_cell_side_angstrom": 13.66, "positions_angstrom": {"Ge": [[7.552, 0.191, 12.55], [0.126, 8.381, 12.44], [9.204, 6.828, 9.156], [3.573, 7.183, 12.638], [6.673, 12.249, 7.724], [8.938, 3.891, 11.824], [1.16, 10.889, 9.992], [3.9, 4.579, 9.834], [4.996, 1.225, 6.51], [1.449, 12.396, 2.227], [13.336, 11.272, 6.904], [6.767, 5.841, 11.524], [0.167, 4.871, 11.609], [7.107, 10.393, 13.502], [9.095, 11.814, 4.466], [5.007, 10.079, 4.428], [1.353, 4.001, 3.777], [13.066, 5.938, 0.935], [0.288, 7.553, 4.664], [6.664, 5.156, 1.559], [10.145, 7.319, 5.928], [11.673, 8.623, 4.378], [10.866, 1.588, 10.593], [7.739, 6.461, 5.967], [3.1, 5.856, 4.159], [7.5, 9.174, 2.559], [11.675, 12.127, 1.978], [3.236, 4.785, 13.551], [9.923, 3.95, 5.035], [9.811, 0.636, 0.123], [2.908, 3.239, 6.699], [8.408, 1.125, 6.071], [10.969, 8.629, 1.896], [9.899, 1.267, 2.573], [6.468, 11.262, 10.467], [2.174, 1.573, 2.693], [5.33, 6.862, 5.147], [2.409, 8.864, 7.095], [4.688, 2.757, 12.705], [13.061, 0.193, 9.139], [10.277, 6.737, 12.392], [4.582, 13.21, 0.838]], "S": [[1.072, 0.493, 0.951], [4.631, 6.625, 10.509], [6.786, 12.588, 0.957], [11.527, 0.054, 3.55], [10.35, 2.123, 6.259], [7.512, 10.041, 4.857], [4.45, 1.249, 2.213], [11.28, 13.078, 10.262], [4.659, 8.669, 6.487], [1.282, 6.924, 11.151], [7.783, 4.478, 4.867], [5.359, 12.74, 5.947], [13.476, 10.834, 2.181], [5.891, 13.237, 9.552], [13.025, 13.479, 6.946], [4.253, 2.67, 4.963], [0.829, 3.441, 6.005], [12.983, 10.281, 8.871], [6.116, 6.758, 13.546], [12.552, 2.374, 9.335], [6.866, 2.1, 7.35], [0.732, 7.811, 0.844], [8.753, 2.092, 10.269], [7.495, 5.826, 8.154], [2.243, 7.923, 3.594], [6.838, 10.174, 8.527], [1.044, 4.203, 0.207], [11.109, 5.301, 6.33], [9.85, 10.786, 2.15], [5.399, 3.092, 10.535], [5.457, 8.073, 3.126], [3.985, 4.988, 7.626], [10.284, 8.332, 7.949], [11.55, 12.851, 13.568], [3.318, 1.427, 7.946]], "Se": [[4.179, 4.722, 2.155], [8.938, 12.743, 7.18], [1.866, 3.555, 10.383], [9.001, 7.268, 2.509], [7.798, 0.771, 3.761], [4.157, 0.402, 12.331], [3.421, 11.217, 1.473], [8.538, 11.613, 11.62], [3.024, 9.604, 9.265], [1.026, 6.945, 6.9], [12.983, 5.616, 3.464], [10.535, 3.547, 2.742], [6.841, 2.97, 0.155], [1.783, 13.431, 4.3], [1.488, 13.244, 10.056], [11.459, 10.703, 5.555], [1.696, 10.715, 5.785], [4.97, 10.418, 12.043], [11.55, 8.782, 11.854], [11.111, 2.532, 12.829], [8.277, 7.907, 11.091], [1.044, 10.559, 12.307], [10.734, 5.341, 10.22]]}}, "run_times": ["melt and quench on a learned NEP in LAMMPS, and an anneal on PET-MAD-S 1.6, 6 runs (100 atoms): 811 to 1,187 s each on 4 vCPUs (AMD EPYC, Intel Xeon).", "r²SCAN+rVV10 relaxation in VASP, 6 runs (100 atoms): 498 to 3,436 s each on 16 vCPUs (AMD EPYC, Intel Xeon).", "r²SCAN response to a field in VASP, 4 runs (100 atoms): 1,685 to 3,660 s each on 16 vCPUs (AMD EPYC).", "r²SCAN+rVV10 force constants in VASP, 4 runs (100 atoms): 499 to 852 s each on 16 vCPUs (AMD EPYC).", "r²SCAN+rVV10 elastic constants in VASP, 6 runs (100 atoms): 751 to 1,366 s each on 16 vCPUs (AMD EPYC, Intel Xeon).", "HSE06 levels in VASP, 4 runs (100 atoms): 192 to 234 s each on 16 vCPUs (AMD EPYC).", "r²SCAN optical spectrum in VASP, 4 runs (100 atoms): 393 to 690 s each on 16 vCPUs (AMD EPYC, Intel Xeon)."]}